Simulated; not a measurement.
{"formula": "YAu3Al3", "space_group": "P2_1/m", "property": "Bader charges", "method": {"name": "r²SCAN, with Bader's analysis of the density", "program": "our DFT code", "known_error": "In our tests on over 100 crystals, our DFT code's and VASP's mean charges of an element differed by 0.01 e in the median, and by about 0.3 e at most, in perchlorates, where our DFT code's match a calculation with all the electrons."}, "notes": ["Sites are numbered by element in the order of the structure's list, and are given only where an element's atoms differ by 0.05 e or more.", "A Bader charge is not an oxidation state: in a salt it's usually smaller, and in an alloy it also counts how the atoms share the space.", "Our own script averages the atoms' charges, and gives any maximum of the density on a bond between two like atoms of a non-metal or metalloid to those atoms.", "Electrons between the atoms, as in an electride, count as an atom's unless the density has a maximum there.", "The values leave out spin–orbit coupling."], "structure": {"cell": {"a": 7.007, "b": 4.402, "c": 8.881, "beta": 107.03}, "sites": [["Y", "2e", 0.1547, 0.25, 0.299], ["Au", "2e", 0.0933, 0.25, 0.6362], ["Au", "2e", 0.6743, 0.25, 0.437], ["Au", "2e", 0.7305, 0.25, 0.9423], ["Al", "2e", 0.1003, 0.25, 0.9255], ["Al", "2e", 0.4893, 0.25, 0.6589], ["Al", "2e", 0.5051, 0.25, 0.1241]], "relaxed_in": "r²SCAN", "starting_structure": "a calculated one from the Alexandria database"}, "values": {"mean_charges_e": {"Y": 1.73, "Au": -2.25, "Al": 1.67}, "charges_of_unlike_sites_e": {"Au1": -1.29, "Au2": -2.04, "Au3": -3.41, "Al1": 1.6, "Al2": 1.75, "Al3": 1.66}, "mean_basin_volumes_Å3": {"Y": 15.3, "Au": 30.0, "Al": 8.6}}, "ground_state": {"method": "r²SCAN", "program": "our DFT code", "energy_above_hull_meV_per_atom": 45, "magnetic_order": "none"}, "run_times": {"this_property": ["Our DFT code, r²SCAN single point with Bader charges (14 atoms, 336 k-points): 17 s on 16 vCPUs (AMD EPYC)."]}}